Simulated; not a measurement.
{"formula": "Cs3IrBr7", "space_group": "P4/mbm", "property": "electric field gradients and quadrupole couplings", "method": {"name": "r²SCAN+rVV10", "program": "dft", "known_error": "These runs use the DFT code's usual PAW data, as the ground state did."}, "notes": ["The gradients are for atoms at rest. Vzz is the tensor's principal value of largest size. A coupling is the size of eQVzz/h, for the isotope's tabulated quadrupole moment Q (Stone, IAEA, INDC(NDS)-0833, 2021). A site's number counts its element's sites in the structure's order.", "Spin–orbit coupling is left out, which can move the gradients at and beside Ir. In our tests it moved some heavy elements' by next to nothing, and Bi's in Bi₂Se₃ by over half.", "The gradients are those of the magnetic state, whose order, uneven filling of the orbitals or slight distortion can give a site a gradient or an asymmetry that the structure's symmetry forbids. Where it makes a site's atoms differ, the largest is given. An NQR line leaves out the hyperfine field of that order, which would split it.", "The gradient at Ir depends on how its open d shell is filled, which spin–orbit coupling, left out here, can change. In our tests on four salts of Fe with nearly degenerate d orbitals, the splittings were mostly 1.6 to 3 times too large.", "The remaining notes are on the crystal's structure and ground state.", "Without a U, the gap in r²SCAN+rVV10 of a compound with moments on an open d shell can be several times too narrow.", "The magnetic orders were compared without spin–orbit coupling, which is strong on Ir, and can change which is lowest.", "r²SCAN+rVV10 can choose the wrong magnetic order, or give one to a crystal that really has none."], "values": {"sites": {"Cs1": {"Vzz_1e21_V_per_m2": -4.81, "asymmetry": 0.0, "isotope": "133Cs", "quadrupole_coupling_size_MHz": 0.399, "highest_NQR_line_MHz": 0.086}, "Cs2": {"Vzz_1e21_V_per_m2": 3.28, "asymmetry": 0.19, "isotope": "133Cs", "quadrupole_coupling_size_MHz": 0.272, "highest_NQR_line_MHz": 0.058}, "Ir": {"Vzz_1e21_V_per_m2": -38.3, "asymmetry": 0.01, "Vzz_axis": "at right angles to c (towards a neighbouring Br)", "isotope": "191Ir", "quadrupole_coupling_size_MHz": 757, "highest_NQR_line_MHz": 378}, "Br1": {"Vzz_1e21_V_per_m2": -0.55, "asymmetry": 0.0, "isotope": "79Br", "quadrupole_coupling_size_MHz": 4.12, "highest_NQR_line_MHz": 2.06}, "Br2": {"Vzz_1e21_V_per_m2": 47.8, "asymmetry": 0.03, "isotope": "79Br", "quadrupole_coupling_size_MHz": 357, "highest_NQR_line_MHz": 178}, "Br3": {"Vzz_1e21_V_per_m2": 43.3, "asymmetry": 0.32, "isotope": "79Br", "quadrupole_coupling_size_MHz": 323, "highest_NQR_line_MHz": 164}}}, "structure": {"cell": {"a": 10.367, "c": 7.361}, "sites": [["Cs", "2a", 0, 0, 0], ["Cs", "4h", 0.1776, 0.6776, 0.5], ["Ir", "2d", 0, 0.5, 0], ["Br", "2b", 0, 0, 0.5], ["Br", "4g", 0.1708, 0.6708, 0], ["Br", "8k", 0.3813, 0.8813, 0.2364]], "relaxed_in": "r²SCAN+rVV10", "starting_structure": "a calculated one from the Alexandria database"}, "ground_state": {"method": "r²SCAN+rVV10", "program": "dft", "energy_above_hull_meV_per_atom": 45, "magnetic_order": "antiferromagnetic"}, "notes_on_the_results": {"notes": ["Among the atoms of Ir, Vzz lies along 2 different directions.", "By Löwdin's projections in the DFT code, Ir's d orbitals hold 7.56 electrons, and dxy + dx²−y² − (dxz + dyz)/2 − dz² is −0.54, with z along the axis of Vzz. These counts move charge from anions to cations, so they compare only between sites with like neighbours, and to about 0.03 electron. A positive imbalance makes Vzz more positive, but uneven p orbitals, which aren't counted, often outweigh it.", "The gradient at Ir is less sure than the known error says.", "The remaining notes are on the crystal's structure and ground state.", "We don't give the band gap with spin–orbit coupling, which is in doubt."]}, "run_times": {"this_property": ["r²SCAN+rVV10 single point with electric field gradients (44 atoms, 64 k-points, spin-polarised): 96 s on 16 vCPUs (Intel Xeon).", "r²SCAN+rVV10 single point (44 atoms, 64 k-points, spin-polarised): 7.5 min on 16 vCPUs (Intel Xeon).", "Together these used 2.4 vCPU-hours."]}}